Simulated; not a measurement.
{"formula": "MgZr2Cu2", "space_group": "P4/mbm", "property": "magnetic ground state among collinear orders", "method": {"name": "r²SCAN", "program": "dft", "known_error": "On metals with no moment on V to Ni or in an f shell in our tests, it told rightly whether a magnet has a net moment or is an antiferromagnet in 4 of 7, gave moments to 7 of 18 that have no magnetic order, and made weak magnets' moments several times too large. Its competing phases and elements may have used any of our builds. Put on one zero, their energies agreed within 0.13 meV per atom in nine of ten, but about one magnetic run in fifty ended in another state."}, "notes": ["The moments are spins alone, and a site's is that within a sphere whose radius is about 0.4 of its atom's shortest bond."], "caution": "Some of these results are doubtful; see the notes after them.", "structure": {"cell": {"a": 7.35, "c": 3.343}, "sites": [["Mg", "2a", 0, 0, 0], ["Zr", "4h", 0.1709, 0.6709, 0.5], ["Cu", "4g", 0.3766, 0.8766, 0]], "relaxed_in": "r²SCAN", "starting_structure": "a calculated one from the Alexandria database"}, "values": {"magnetic_order": "antiferromagnetic", "kind_of_order_is_decided_in_this_method": false, "net_moment_μB_per_formula_unit": 0.0, "site_moments_μB": {"Zr": [0.19, -0.19]}, "list_of_orders": [{"order": "the ground state's order (spins opposed in all of the Zr–Zr pairs at 3.54 Å, half at 3.87 Å and all at 5.47 Å)", "energy_meV_per_magnetic_atom": -0.6}, {"order": "parallel spins", "energy_meV_per_magnetic_atom": 0}, {"order": "spins opposed in none of the Zr–Zr pairs at 3.54 Å, half at 3.87 Å and all at 5.47 Å", "energy_meV_per_magnetic_atom": 0.7}, {"order": "spins opposed in half of the Zr–Zr pairs at 3.54 Å, half at 3.87 Å and half at 5.47 Å", "energy_meV_per_magnetic_atom": 1.3}]}, "ground_state": {"method": "r²SCAN", "program": "dft", "energy_above_hull_meV_per_atom": 16}, "notes_on_the_results": {"notes": ["By their coarse meshes of k-points, the list's energies can be several meV off.", "The crystal lies 16 meV per atom above another structure of this formula, one built by analogy with a form of Zr₂Cu₂In, in space group P4_2/mnm.", "The magnetic order is undecided, since the lowest states are too close to rank with confidence. One of them has a net moment of 1.0 μB per formula unit, and the values are for another. Spins are parallel out to 3.34 Å, and opposed in all of the Zr–Zr pairs at 3.55 Å and in half at 3.85 Å. The spins form alternating (100) layers, 1.2 to 2.5 Å apart. DFT often gives a metal weak moments that the real one lacks, so this one's may not be real.", "This is the lowest state found from 12 collinear starts. The list's distances and energies, per Zr, are from rougher runs with fewer k-points, on the structure relaxed from parallel spins. With the two compared states relaxed and with the full k-points, this state lies 2.5 meV per Zr below parallel spins. The list leaves out further states, from +5.4 up.", "In its magnetic order, a distortion strains the crystal by up to 0.2%, which is averaged out in the structure that is given."]}}